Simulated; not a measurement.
{"formula": "HfZr3O8", "space_group": "P1", "property": "point defect", "of": {"defect": "Zr on Hf's site"}, "method": {"name": "DD-RSH-CAM supercell at one k-point, with the atoms relaxed from where r²SCAN left them after a search in PBEsol, and corrected for its size, with r²SCAN's changes of energy in a larger supercell of 192 atoms", "program": "VASP 6.6.1, with our DFT code for the band gap and the permittivities, and pydefect 0.10.1 for the correction", "known_error": "This sort of defect wasn't checked systematically, but donors' levels deeper than 0.1 eV were 0.4 eV from measured ones on average, and anion vacancies' 0.2 eV; those tests had no larger supercell and no relaxation in the hybrid."}, "notes": ["Charges from +2 to −2 were calculated, in a supercell of 96 atoms whose images lie 10.6 Å apart. There, at one mean-value k-point, away from Γ, VASP relaxed 42 defect structures with PBEsol, and then, with r²SCAN, the best at each charge that the defect held. A relaxation stops, often at its first step in the second functional, once it is predicted to gain under 4 meV more in the first or 8 meV in the second, and that gain is counted. One that runs out of steps may have up to 50 meV left. The size correction (after Kumagai and Oba) uses a static permittivity of 21 to 27 by axis.", "Where Zr has a partly filled d or f shell, its levels are less sure, since its starting structures and spins are r²SCAN's, and a hybrid too can misplace such a shell.", "An electron that might trap itself beside it wasn't sought. This Zr has no valence electron left to give once the defect's charge is 0, so at +2 the further holes are on the host's atoms, some of which may have formed a new bond. Only the nearest neighbours are listed, so longer bonds may be left out.", "The remaining notes are on the crystal's structure and ground state.", "The gap in r²SCAN is typically 20 to 30% too narrow, by our tests."], "caution": "Some of these results are doubtful; see the notes after them.", "structure": {"cell": {"a": 5.062, "b": 5.088, "c": 5.276, "alpha": 89.92, "beta": 89.98, "gamma": 89.85}, "sites": [["Hf", "1a", 0, 0, 0], ["Zr", "1a", 0.0015, 0.4996, 0.5627], ["Zr", "1a", 0.534, 0.9992, 0.501], ["Zr", "1a", 0.5339, 0.4999, 0.0624], ["O", "1a", 0.1996, 0.8585, 0.6688], ["O", "1a", 0.2, 0.3551, 0.8999], ["O", "1a", 0.3337, 0.8597, 0.1672], ["O", "1a", 0.3392, 0.361, 0.4006], ["O", "1a", 0.732, 0.7508, 0.8025], ["O", "1a", 0.7329, 0.2495, 0.7626], ["O", "1a", 0.8059, 0.7519, 0.3005], ["O", "1a", 0.807, 0.2502, 0.261]], "relaxed_in": "r²SCAN", "starting_structure": "an ordered model of a disordered alloy, made by putting other elements into a structure from the Materials Project or the Crystallography Open Database and relaxing it with the learned potential PET-OMat"}, "values": {"host_band_gap_eV": 6.55, "stable_charges": [2, 0], "transition_levels": [{"charges": "+2/0", "above_valence_band_eV": 1.38, "below_conduction_band_eV": 5.17}]}, "ground_state": {"method": "r²SCAN", "program": "our DFT code", "energy_above_hull_meV_per_atom": 18, "magnetic_order": "none"}, "notes_on_the_results": {"notes": ["VASP then relaxed the perfect cell and three of the defect's structures in DD-RSH-CAM, on the same lattice. The perfect cell's atoms moved by up to 0.05 Å, which gained 0.18 eV, and the defect's structures were given the same moves beforehand. The valence-band top is the perfect cell's highest level, moved by r²SCAN's step from its k-point to the true top. The gap of 6.55 eV is DD-RSH-CAM's by our DFT code on r²SCAN's structure, plus the 0.06 eV by which relaxing widened it at the cell's k-point. These values leave out spin–orbit coupling, which hardly changes the ground state's gap. DD-RSH-CAM's share of exact exchange falls from 100% at short range to 20% at long range, which is the inverse of the crystal's electronic permittivity, and is half way between at 0.3 Å. Where a band edge is made of d levels whose shell isn't full, DD-RSH-CAM's gap can be far too wide: by 1 to 3 eV in the monoxides from MnO to NiO (Liu et al., 2020, J. Phys.: Condens. Matter 32, 015502). In our tests it is 0.7 eV too wide in TiO₂, whose shell is empty, and in LiCoO₂, whose cobalt has no moment, it is 6.5 eV where HSE06 gives 4.2.", "With r²SCAN, VASP also relaxed the states that are stable or nearly so in a larger supercell, of 192 atoms whose images lie 14.3 Å apart, and corrected them likewise. That changed their energies by +0.03 eV at +2, +0.02 eV at +1 and 0.00 eV at 0. DD-RSH-CAM wasn't run in that cell, and its energies at those charges are given the same changes.", "As the Fermi level rises through the gap, the defect's charge goes from +2 to 0. (+2/0) lies 1.38 eV above the valence-band top and 5.17 eV below the conduction-band bottom. It takes more than one electron at once (negative U), and there the charge +1 lies 0.19 eV higher. No negative state was found to be stable in the gap.", "Counting from the valence-band top, the study from r²SCAN's energies, in HSE06's gap of 5.5 eV, has (+2/0) at 0.53 eV. That puts (+2/0) 5.01 eV below HSE06's conduction-band bottom.", "At a charge of 0, it has 7 O at 2.03 to 2.31 Å, where Hf had 7 O at 2.03 to 2.31 Å. At a charge of +2, it has 7 O at 2.00 to 2.31 Å, where Hf had 7 O at 2.03 to 2.31 Å, and lies 0.3 Å off the site, and one O atom has moved 1.0 Å off its site.", "The defect's own relaxation in DD-RSH-CAM gained 0.08 eV at +2, 0.07 eV at +1 and 0.00 eV at 0.", "The following capture's numbers are only for information, and aren't settled, since one of its two states isn't counted as stable. At a charge of +2 the defect can capture an electron from the conduction-band bottom, which frees 4.98 eV. The atoms then move, by 5.4 amu^½ Å in mass-weighted distance, and give 4.28 eV to phonons, so the emission peaks at 0.70 eV. Of that relaxation, 0.27 eV is the correction for the cell's size, mostly for the ions' polarisation beyond it. The motion and its forces are only those within the cell. By the forces that set off that motion, the phonons' mean energy is 54 meV, and so the Huang–Rhys factor is 79. That makes the band 1.14 eV wide at half its height in the cold, and 1.28 eV at 300 K. The two states' parabolas cross 0.03 eV up, which is the classical barrier to capture without light. Any error in DD-RSH-CAM's gap passes into these energies. This capture is at the level (+2/+1), 1.57 eV above the valence-band top and 4.98 eV below the conduction-band bottom. That isn't among the levels above, since the state at a charge of +1 misses being stable by 0.19 eV where it comes nearest. In that state, with one unpaired electron and 75% of the atoms' spin on one O, it has 7 O at 2.08 to 2.27 Å, where Hf had 7 O at 2.03 to 2.31 Å.", "In the study in r²SCAN, the last hole at a charge of +2 is bound hardly more deeply, if at all, than one that traps itself in the perfect crystal, which gains 0.47 eV with its self-interaction avoided. So it may belong or pass to the host, and that charge may not be stable."]}, "run_times": {"this_property": ["Our DFT code, r²SCAN DFPT permittivity and Born charges with their ground state (12 atoms, 72 k-points, further k-points of its own for the field's response): 3 s on one H100 GPU.", "Our DFT code, RPA@r²SCAN dielectric matrix at one q-point with its ground state (12 atoms, 4 k-points, 1,220 empty bands, 150 eV screening cutoff): 15 s on 16 vCPUs (AMD EPYC).", "Our DFT code, DD-RSH-CAM single point (12 atoms, 36 k-points): 28 s on 16 vCPUs (AMD EPYC 9R45).", "Our DFT code, DD-RSH-CAM's screened stand-in single point with band energies (12 atoms, 36 k-points, bands at 8 k-points): 79 s on 16 vCPUs (AMD EPYC).", "Our DFT code, r²SCAN single point (12 atoms, 72 k-points): 7 s on 4 vCPUs (AMD EPYC 9R45).", "Our DFT code, HSE06 single point with band energies (12 atoms, 36 k-points, bands at 8 k-points): 76 s on 16 vCPUs (AMD EPYC).", "Our DFT code, r²SCAN single point with band energies (12 atoms, 128 k-points, bands at 4 k-points): 14 s on 4 vCPUs (Intel Xeon 6975P-C).", "Our DFT code, r²SCAN DFPT Γ-point phonons, permittivity and Born charges with their ground state (12 atoms, 72 k-points, further k-points of its own for the field's response): 3.4 min on 4 vCPUs (Intel Xeon Platinum 8259CL).", "pydefect, finite-size charge corrections, 52 runs: 1 to 4 s each on 4 vCPUs, summing to 2.2 min.", "Its runs, timed or not, include those on the perfect crystal, and the semilocal search for the defect's structures."]}}